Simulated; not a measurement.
{"formula": "K4SbBr", "space_group": "C2/c", "property": "Bader charges", "method": {"name": "r²SCAN+rVV10, with Bader's analysis of the density", "program": "our DFT code", "known_error": "In our tests on over 100 crystals, our DFT code's and VASP's mean charges of an element differed by 0.01 e in the median, and by about 0.3 e at most, in perchlorates, where our DFT code's match a calculation with all the electrons."}, "notes": ["A Bader charge is not an oxidation state: in a salt it's usually smaller, and in an alloy it also counts how the atoms share the space.", "Our own script averages the atoms' charges, and gives any maximum of the density on a bond between two like atoms of a non-metal or metalloid to those atoms.", "The values leave out spin–orbit coupling."], "caution": "The crystal's structure or ground state is in some doubt; see the notes after the results.", "structure": {"cell": {"a": 10.709, "b": 16.76, "c": 7.881, "beta": 128.2}, "sites": [["K", "8f", 0.1491, 0.2104, 0.1186], ["K", "8f", 0.2207, 0.475, 0.2399], ["Sb", "4e", 0, 0.6317, 0.25], ["Br", "4e", 0, 0.076, 0.25]], "relaxed_in": "r²SCAN+rVV10", "starting_structure": "a calculated one from the Alexandria database"}, "values": {"mean_charges_e": {"K": 0.75, "Sb": -2.09, "Br": -0.9}, "mean_basin_volumes_Å3": {"K": 27.3, "Sb": 88.9, "Br": 52.7}}, "ground_state": {"method": "r²SCAN+rVV10", "program": "our DFT code", "energy_above_hull_meV_per_atom": 68, "magnetic_order": "none"}, "notes_on_the_results": {"notes": ["The basins leave out 10% of the cell, where the density is under 0.001 electrons per bohr³.", "The remaining notes are on the crystal's structure and ground state.", "In r²SCAN+rVV10, a gap as narrow as this crystal's is often half the real one, or less."]}, "run_times": {"this_property": ["Our DFT code, r²SCAN+rVV10 single point with Bader charges (12 atoms, 75 k-points): 52 s on 16 vCPUs (Intel Xeon)."]}}